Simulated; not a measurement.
{"formula": "NaCa2SbCl8", "space_group": "P2/m", "property": "spin–orbit splittings at the band edges", "method": {"name": "r²SCAN with spin–orbit coupling", "program": "dft", "known_error": "In our tests on 11 semiconductors with no atom heavier than tellurium, r²SCAN's split-off energies were typically 5% under the measured ones (in Carrier and Wei, arXiv:cond-mat/0403409), while its gaps are usually too narrow, and its spin splittings have had only one test against measurement (Sakano et al., arXiv:1205.3005)."}, "notes": ["The bands, and so the gap, were made self-consistent with spin–orbit coupling, with no atom moved.", "The crystal has an inversion, which with time reversal keeps every level twofold, so no band's spins are split.", "Coordinates of k are in the reciprocal axes of the conventional cell.", "The remaining notes are on the crystal's structure and ground state.", "The gap of a halide in r²SCAN+rVV10 is typically 25 to 35% too narrow, by our tests.", "With spin–orbit coupling a gap in r²SCAN+rVV10 is usually too narrow, so it needn't be nearer the real one than the gap without."], "structure": {"cell": {"a": 6.12, "b": 8.231, "c": 6.445, "beta": 90.32}, "sites": [["Na", "1a", 0, 0, 0], ["Ca", "2l", 0.5, 0.2414, 0.5], ["Sb", "1b", 0, 0.5, 0], ["Cl", "2m", 0.2623, 0, 0.3396], ["Cl", "2n", 0.2547, 0.5, 0.3431], ["Cl", "4o", 0.24, 0.2625, 0.8446]], "relaxed_in": "r²SCAN+rVV10", "starting_structure": "a calculated one from the Alexandria database"}, "values": {"r²SCAN_gap_without_the_coupling_eV": 3.31, "r²SCAN_gap_with_the_coupling_eV": 3.18, "valence_top_at": "zone-boundary point k = (0.5, 0.5, 0)", "conduction_bottom_at": "zone-boundary point k = (0.5, 0, 0)", "valence_spin_splitting_meV": 0, "valence_spin_splitting_coefficient_α_eV_Å": 0, "conduction_spin_splitting_meV": 0, "conduction_spin_splitting_coefficient_α_eV_Å": 0}, "ground_state": {"method": "r²SCAN+rVV10", "program": "dft", "energy_above_hull_meV_per_atom": 42, "magnetic_order": "none"}, "notes_on_the_results": {"notes": ["Without the coupling, the conduction edge at the zone-boundary point k = (0.5, 0.5, 0) has three levels within 941 meV. With it, the second pair of levels there lies 847 meV higher than the first, and the third 1.17 eV higher. The closest fit to one threefold level has a split-off energy of 573 meV. That doesn't count as a value, since levels so far apart may be unrelated, and fit by chance.", "Without the coupling, the valence edge isn't a threefold level that lies clear of the other bands, so it gets no split-off energy."]}, "run_times": {"this_property": ["r²SCAN single point, 2 runs (12 atoms): 15 s (36 k-points) and 33 s (108 k-points) on 4 vCPUs (Intel Xeon).", "r²SCAN single point with band energies (12 atoms, 36 k-points, bands at 73 k-points): 5 s on 16 vCPUs (AMD EPYC).", "r²SCAN single point with band energies (12 atoms, 36 k-points, bands at 5 k-points): 17 s on 4 vCPUs (Intel Xeon).", "r²SCAN+SOC single point with band energies (12 atoms, 36 k-points, with a search for the band edges over many further k-points): 24 s on 16 vCPUs (Intel Xeon).", "Together these used 12 vCPU-minutes."]}}